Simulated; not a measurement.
{"material": "amorphous Ge₃₉Ba₃₇Si₂₄ oxide", "nominal_atomic_percent": {"Ba": 14.07, "Ge": 14.83, "O": 61.98, "Si": 9.13}, "how_its_cells_were_made": "The learned potential PET-MAD-S 1.6 cooled 6 melts of about 100 atoms (starting temperature 3700 to 4300 K) at 81 to 95 K/ps, with its pressure corrected to DFT's, to 45% of their starting temperature, and then to 300 K in a few ps. VASP, in r²SCAN+rVV10 without spin, then relaxed each glass's atoms and volume at 0 K. Springs kept the hot anions from pairing. So fast a quench leaves more disorder than a real glass has, and the composition may really crystallise or unmix.", "cells": 6, "density": {"method": "The volume that VASP's r²SCAN+rVV10 gave after the learned potential's quench.", "known_error": "It was 4% from the measured density (root mean square) in 45 oxide glasses and dense films.", "g_per_cm3": 4.4}, "thermal_conductivity": {"method": "Calculated by the harmonic theory of Allen and Feldman, in r²SCAN+rVV10 without spin, by our plane-wave PAW DFT code. That relaxed each cell's atoms again at its volume, to 0.003 eV/Å, and found its force constants by perturbation theory, at 500 eV and Γ. They were interpolated to 4×4×4 wavevectors, with the long-ranged forces of the Born charges. A mode's diffusivity sums its couplings to the others by the heat flux, and we gave that sum's delta function a Gaussian's standard deviation of 1 meV, which is four spacings of the lower half of the modes. The modes have Bose–Einstein statistics, and the structure is frozen at every temperature. Anharmonicity, the long free paths of sound waves, any electrons' heat and a film's interfaces are left out.", "known_error": "It usually reads low, and it failed its check on films. For about 55 bulk oxide glasses at room temperature, it gave a median 0.8 of the measured value, and 0.65 to 1.1 for eight in ten. About a quarter of those were measured as diffusivities, which we multiplied by our own heat capacities. For 19 oxide and nitride films the median was 0.8 too, but that range was 0.5 to 1.6, and it predicted the changes between one laboratory's films no better than assuming none. In–Zn and In–Ga–Zn oxides read 0.45 to 0.75, and no oxide of Hf or Zr could be checked. Other temperatures are nearly unchecked, and the cold values can be much lower still, as Si₃N₄'s was at 100 K.", "numerical_tests": "In tests on three to fourteen oxide cells each, other k-points, a higher cutoff or HSE06 moved the value at 300 K by under 2%. Twice the atoms moved Al₂O₃'s by 2%, and SiO₂'s by −1 ± 8%. VASP's force constants, with our own sum, agreed within 3% in two cells.", "cautions": ["Some of these results are doubtful; see the notes after them."], "at_300_k_w_per_m_k": 0.456, "its_standard_error_over_the_cells": 0.008, "by_cell_at_300_k_w_per_m_k": {"1": 0.441, "2": 0.464, "3": 0.439, "4": 0.484, "5": 0.471, "6": 0.435}, "thermal_diffusivity_at_300_k_mm2_per_s": 0.244, "by_temperature_w_per_m_k": {"100 K": 0.306, "150 K": 0.372, "200 K": 0.411, "250 K": 0.437, "300 K": 0.456, "400 K": 0.48, "500 K": 0.495, "600 K": 0.504}, "notes_on_the_results": {"cautions": ["In cell 5, some interpolated modes away from Γ are imaginary, and are left out."]}}, "minimum_thermal_conductivity": {"method": "Cahill and Pohl's formula, for comparison, with the speeds of sound from Voigt's averages of VASP's r²SCAN+rVV10 elastic constants. For those a learned potential proposed how the ions follow a strain.", "known_error": "For about 75 oxides and nitrides, the value at 300 K was a median 1.0 times the measured one, and 0.7 to 1.6 for eight in ten. Such cells' Young's moduli average about a fifth under the measured ones, so the speeds are probably a tenth low.", "longitudinal_and_transverse_speeds_km_per_s": [3.9, 2.06], "at_300_k_w_per_m_k": 0.66, "at_high_temperature_w_per_m_k": 0.7}, "thermodynamics": {"method": "Our harmonic sums over the same r²SCAN+rVV10 modes of our DFT code, at constant volume.", "known_error": "They weren't checked against measurements. They leave out anharmonicity, expansion, the glass transition and the configurational entropy.", "heat_capacity_j_per_g_k": {"100 K": 0.209, "150 K": 0.286, "200 K": 0.344, "250 K": 0.389, "300 K": 0.424, "400 K": 0.475, "500 K": 0.506, "600 K": 0.527}, "vibrational_entropy_at_300_k_j_per_k_and_mole_of_atoms": 22.1, "zero_point_energy_mev_per_atom": 74.0}, "vibrations": {"method": "Our sums over the same harmonic r²SCAN+rVV10 modes and Allen–Feldman diffusivities of our DFT code, with the cells pooled. A participation ratio is 1 where all atoms share a mode's energy equally.", "known_error": "They weren't checked against measurements. In four cells of various glasses, VASP's wavenumbers agreed within about 5 cm⁻¹ (root mean square). So small a cell describes the lowest band poorly, and overstates a localised mode's participation ratio.", "columns": ["per cent of the modes", "their mean diffusivity in mm²/s", "per cent of the conductivity at 300 K", "their mean participation ratio at Γ", "per cent of the infrared intensity at Γ, by the Born charges of every cell"], "by_wavenumber_per_cm": {"0 to 100": [15.5, 0.469, 40.7, 0.22, 1.7], "100 to 200": [18.5, 0.267, 26.8, 0.38, 5.7], "200 to 300": [14.8, 0.194, 14.4, 0.35, 7.9], "300 to 400": [12.2, 0.202, 11.1, 0.3, 10.7], "400 to 500": [7.3, 0.09, 2.6, 0.19, 6.0], "500 to 600": [6.0, 0.05, 1.0, 0.11, 5.6], "600 to 700": [4.7, 0.044, 0.6, 0.09, 6.6], "700 to 800": [5.2, 0.062, 0.7, 0.07, 13.6], "800 to 900": [6.9, 0.108, 1.2, 0.09, 18.1], "900 to 1000": [5.0, 0.081, 0.5, 0.08, 12.7], "1000 to 1100": [3.7, 0.103, 0.4, 0.07, 10.8], "1100 to 1200": [0.2, 0.071, 0.0, 0.05, 0.6]}}, "dielectric_response": {"method": "Perturbation theory in r²SCAN+rVV10 by our DFT code, on a shifted 2×2×2 mesh, with the ions' part from the harmonic modes at Γ. One soft mode can dominate that part in a cell, so these are medians over every cell.", "known_error": "These weren't themselves checked against measurements. In 356 oxide cells both constants were a median 2% above those of a method in VASP, whose static constant erred by about 25% against measured oxides. That one was 1.6 to 1.8 times too high for five of nine films with much La or Zr, and only 0.4 to 0.6 of the four highest measured constants, those of Nb₂O₅, SrTa₂O₆, LaLuO₃ and a bismuth borate.", "electronic_dielectric_constant": 2.89, "static_dielectric_constant": 9.74, "mean_born_charges_e": {"Ba": 2.65, "Ge": 3.16, "O": -1.81, "Si": 3.11}}, "run_times": ["r²SCAN+rVV10 relaxation, perturbation theory with a field and Allen–Feldman sums in our DFT code, 6 runs (97 to 100 atoms): 568 to 777 s each on 16 vCPUs (AMD EPYC)."]}